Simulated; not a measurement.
{"formula": "XeF3", "space_group": "P2_1/c", "property": "effective masses", "method": {"name": "r²SCAN+rVV10 without spin–orbit coupling or phonons, as the bare bands' conductivity masses, averaged over each edge's carriers at 300 K", "program": "The DFT code and BoltzTraP2 26.3.1"}, "notes": ["A carrier's mass is the harmonic mean over directions.", "The distance to the next band is the least at one k-point, among the states within 0.1 eV of the edge.", "Spin–orbit coupling on its heavy atoms can change the masses markedly.", "Coordinates of k are in the reciprocal axes of the conventional cell.", "The remaining notes are on the crystal's structure and ground state.", "In a crystal of molecules, the gap in r²SCAN+rVV10 was typically 35 to 45% narrower than by G₀W₀ in our tests.", "With spin–orbit coupling a gap in r²SCAN+rVV10 is usually too narrow, so it needn't be nearer the real one than the gap without."], "caution": "Some of these results are doubtful; see the notes after them.", "values": {"electron_mass_mₑ": 2.4, "electron_masses_by_direction_mₑ": {"at 20° from the normal to the ab plane": 1.7, "at 20° from a": 2.4, "along b": 3.7}, "electron_density_of_states_mass_mₑ": 3.4, "effective_density_of_conduction_states_at_300_K_per_cm3": 1.6e+20, "conduction_bottom_at": "near k = (0.36, 0, 0.4)", "distance_to_the_next_conduction_band_eV": 0.0, "hole_mass_mₑ": 13, "hole_masses_by_direction_mₑ": {"along b": 9.5, "at 7° from the normal to the ab plane": 10, "at 7° from a": 33}, "hole_density_of_states_mass_mₑ": 17, "effective_density_of_valence_states_at_300_K_per_cm3": 1.8e+21, "valence_top_at": "Γ", "distance_to_the_next_valence_band_eV": 0.0}, "structure": {"cell": {"a": 6.316, "b": 7.254, "c": 6.182, "beta": 92.58}, "sites": [["Xe", "2a", 0, 0, 0], ["Xe", "2d", 0.5, 0, 0.5], ["F", "4e", -0.0052, 0.0872, 0.6987], ["F", "4e", 0.2874, 0.5979, 0.4741], ["F", "4e", 0.3238, 0.1907, 0.3378]], "relaxed_in": "r²SCAN+rVV10", "starting_structure": "a measured one from the Crystallography Open Database"}, "ground_state": {"method": "r²SCAN+rVV10", "program": "dft", "energy_above_hull_meV_per_atom": 3, "magnetic_order": "none"}, "notes_on_the_results": {"notes": ["The remaining notes are on the crystal's structure and ground state.", "Its volume ends 9% smaller than in the measured structure from which it began. The calculation leaves out thermal and zero-point expansion."], "on_the_method": {"known_error": "We have no test on crystals of molecules or on bands as narrow as its holes', whose masses depend strongly on the functional, and whose real carriers often hop as small polarons."}}, "run_times": {"this_property": ["r²SCAN+rVV10 single point with band energies, 6 runs (16 atoms, 36 k-points): from 7 s (bands at 31 k-points) to 18 s (bands at 320 k-points) on 16 vCPUs (AMD EPYC), summing to 76 s.", "r²SCAN+rVV10 single point with band energies (16 atoms, 36 k-points, bands at 1 k-point): 10 s on 4 vCPUs (AMD EPYC).", "BoltzTraP2, band interpolation and Boltzmann transport (16 atoms, 9 bands, 596 irreducible k-points): 26 s on 4 vCPUs (Intel Xeon).", "Together these used 23 vCPU-minutes."]}}